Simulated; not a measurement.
{"material": "amorphous Zr₆₃Si₂₉Y₈ oxide", "nominal_atomic_percent": {"O": 66.22, "Si": 9.8, "Y": 2.7, "Zr": 21.28}, "how_its_cells_were_made": "The learned potential PET-MAD-S 1.6 cooled 6 melts of about 99 atoms (starting temperature 3700 to 4300 K) at 81 to 94 K/ps, with its pressure corrected to DFT's, to 45% of their starting temperature, and then to 300 K in a few ps. VASP, in r²SCAN+rVV10 without spin, then relaxed each glass's atoms and volume at 0 K. Springs kept the hot anions from pairing. So fast a quench leaves more disorder than a real glass has, and the composition may really crystallise or unmix.", "cell": "Number 2 of 6. One cell's values scatter about the glass's.", "atoms_in_the_cell": {"O": 66, "Si": 9, "Y": 4, "Zr": 21}, "structure": {"method": "A learned potential's quench, last relaxed in r²SCAN+rVV10 by our DFT code.", "cubic_cell_side_angstrom": 10.86, "positions_angstrom": {"O": [[2.78, 5.48, 7.66], [1.09, 0.73, 2.09], [6.0, 2.83, 0.31], [6.01, 10.28, 0.53], [3.92, 8.96, 4.44], [4.01, 2.44, 7.29], [5.16, 8.21, 6.86], [4.97, 1.04, 5.23], [1.2, 5.46, 4.92], [1.15, 3.38, 8.57], [7.73, 9.01, 6.37], [4.39, 7.38, 9.91], [1.51, 9.17, 3.03], [7.37, 6.36, 9.35], [10.46, 8.52, 7.0], [9.85, 8.29, 4.12], [7.36, 1.36, 2.86], [9.63, 10.36, 2.31], [2.95, 7.02, 3.13], [7.09, 6.39, 4.1], [9.96, 10.65, 5.9], [6.28, 8.74, 9.16], [8.56, 0.43, 0.18], [0.55, 1.72, 10.32], [8.16, 3.73, 10.14], [4.36, 5.82, 5.01], [3.65, 4.67, 10.43], [2.93, 2.43, 1.09], [6.0, 3.68, 8.49], [7.11, 7.83, 1.88], [10.36, 4.54, 10.75], [2.67, 4.9, 1.87], [9.08, 3.92, 6.63], [7.93, 3.45, 3.97], [9.83, 1.62, 4.01], [8.29, 8.64, 10.62], [8.9, 10.16, 8.33], [6.03, 3.56, 5.75], [5.73, 10.7, 7.72], [5.23, 5.97, 1.29], [7.53, 1.45, 6.01], [10.23, 7.12, 9.46], [7.02, 1.56, 9.1], [10.85, 9.39, 10.64], [4.84, 3.68, 3.17], [1.55, 0.01, 5.13], [8.65, 6.52, 6.72], [9.33, 2.78, 1.65], [0.82, 2.45, 6.0], [9.5, 5.65, 4.32], [1.34, 0.65, 7.99], [3.81, 0.16, 1.93], [4.33, 8.51, 1.4], [1.68, 6.31, 10.52], [6.25, 5.76, 6.84], [2.25, 8.54, 8.27], [3.41, 10.32, 6.79], [1.56, 8.1, 5.37], [6.37, 9.48, 3.95], [3.73, 10.2, 10.2], [3.03, 3.72, 5.55], [9.97, 7.39, 1.31], [2.85, 1.88, 3.69], [8.28, 5.19, 1.52], [0.19, 5.81, 7.38], [9.88, 1.85, 8.1]], "Si": [[9.85, 8.1, 10.72], [2.48, 8.35, 4.01], [8.71, 2.3, 3.09], [2.63, 1.27, 2.21], [4.41, 10.03, 0.79], [6.73, 3.01, 9.77], [9.17, 9.57, 6.86], [9.04, 4.08, 0.66], [0.51, 1.86, 8.69]], "Y": [[7.5, 10.08, 2.13], [1.6, 3.87, 10.8], [5.36, 7.46, 3.36], [9.22, 5.23, 8.63]], "Zr": [[1.37, 9.83, 6.87], [1.32, 4.26, 6.62], [6.01, 2.4, 4.11], [2.81, 1.53, 5.7], [10.55, 6.92, 5.49], [1.41, 6.82, 8.68], [6.95, 7.46, 7.55], [10.5, 0.28, 0.6], [4.25, 9.24, 8.51], [7.44, 10.46, 9.61], [6.4, 7.37, 10.79], [8.74, 6.77, 2.77], [4.53, 3.88, 1.12], [3.36, 6.68, 0.72], [4.52, 4.67, 6.83], [7.72, 5.05, 5.45], [9.48, 1.99, 6.13], [5.95, 1.83, 7.28], [2.95, 5.0, 3.9], [0.0, 10.22, 3.83], [5.39, 9.85, 5.63]]}}, "density": {"method": "The volume that VASP's r²SCAN+rVV10 gave after the learned potential's quench.", "known_error": "It was 4% from the measured density (root mean square) in 45 oxide glasses and dense films.", "g_per_cm3": 4.64}, "thermal_conductivity": {"method": "Calculated by the harmonic theory of Allen and Feldman, in r²SCAN+rVV10 without spin, by our plane-wave PAW DFT code. That relaxed the cell's atoms again at its volume, to 0.003 eV/Å, and found its force constants by perturbation theory, at 500 eV and Γ. They were interpolated to 4×4×4 wavevectors, with the long-ranged forces of the Born charges. A mode's diffusivity sums its couplings to the others by the heat flux, and we gave that sum's delta function a Gaussian's standard deviation of 1.2 meV, which is four spacings of the lower half of the modes. The modes have Bose–Einstein statistics, and the structure is frozen at every temperature. Anharmonicity, the long free paths of sound waves, any electrons' heat and a film's interfaces are left out.", "known_error": "It usually reads low, and it failed its check on films. For about 55 bulk oxide glasses at room temperature, it gave a median 0.8 of the measured value, and 0.65 to 1.1 for eight in ten. About a quarter of those were measured as diffusivities, which we multiplied by our own heat capacities. For 19 oxide and nitride films the median was 0.8 too, but that range was 0.5 to 1.6, and it predicted the changes between one laboratory's films no better than assuming none. In–Zn and In–Ga–Zn oxides read 0.45 to 0.75, and no oxide of Hf or Zr could be checked. Other temperatures are nearly unchecked, and the cold values can be much lower still, as Si₃N₄'s was at 100 K.", "at_300_k_w_per_m_k": 0.864, "along_x_y_and_z_at_300_k_w_per_m_k": [0.828, 0.909, 0.853], "by_temperature_w_per_m_k": {"100 K": 0.432, "150 K": 0.6, "200 K": 0.719, "250 K": 0.803, "300 K": 0.864, "400 K": 0.94, "500 K": 0.983, "600 K": 1.01}}, "dielectric_response": {"method": "Perturbation theory in r²SCAN+rVV10 by our DFT code, on a shifted 2×2×2 mesh, with the ions' part from the harmonic modes at Γ. One soft mode can dominate that part in a cell.", "known_error": "These weren't themselves checked against measurements. In 356 oxide cells both constants were a median 2% above those of a method in VASP, whose static constant erred by about 25% against measured oxides. That one was 1.6 to 1.8 times too high for five of nine films with much La or Zr, and only 0.4 to 0.6 of the four highest measured constants, those of Nb₂O₅, SrTa₂O₆, LaLuO₃ and a bismuth borate.", "electronic_dielectric_constant": 3.89, "static_dielectric_constant": 16.4, "mean_born_charges_e": {"O": -2.29, "Si": 3.59, "Y": 3.9, "Zr": 4.9}}, "run_times": ["r²SCAN+rVV10 relaxation, perturbation theory with a field and Allen–Feldman sums in our DFT code (100 atoms): 496 s on 16 vCPUs (AMD EPYC)."]}